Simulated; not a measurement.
{"kind": "a ferroelectric domain wall's energy and its barrier to moving", "material": "ZnO", "phase": "wurtzite (P6₃mc), whose non-polar parent has flat hexagonal layers. That phase is assumed, and needn't be the stable one, nor switch in practice", "condition": "a bulk crystal strained across its polar axis, by −4% in both directions, with c relaxed, as in a film", "wall": "180° wall on (10-10), the zigzag inversion boundary IDB*", "method": "Plane-wave PAW DFT at 0 K, with no applied field and no zero-point energy, in our DFT code, whose builds are named with the runs below. The main method is r²SCAN+rVV10, on whose forces the structures were relaxed. The periodic cell has 36 sites and two walls, and is 24 Å long. Its first two vectors are the single domain's, and its third was free, under that domain's own stress, so that the energies are enthalpies. The two domains were joined at a plane and relaxed, from 3 starts. The learned potential PET-MAD then relaxed 15 shaken or shifted copies of one wall, and found no other low form that passed our tests. The step is a climbing elastic band of 7 images, on which one wall moves by 2.68 Å to its next like place, everywhere at once. PET-MAD relaxed 4 starting paths, and DFT 1 of them, with steps that the potential proposed. All that was done again in r²SCAN and PBEsol, each from its own relaxed crystal. The values in LDA and HSE06 are single points on the main method's structures, stretched to each one's own lattice, which tend to agree better than separate relaxations would. Our DFT code's energies are on a 4×6×1 k-mesh through Γ, where the relaxations had it shifted, at a cutoff of 540 eV (510 in HSE06). Its search for lower electronic states was on for each of those points, which were closed shells, without spin. A real wall moves far more easily, by small nuclei and with the help of heat.", "numerical_checks": "In a few early wurtzites and PbTiO₃, VASP's wall energies and barriers on the same structures lay within 3% of these. In 19 walls a search three times as wide changed no energy by over 0.1%, and lowered no barrier by over 3.4 mJ/m² (7%). In short cells of 17 wurtzites and PbTiO₃ the RPA's wall energies lay 3 to 14% over r²SCAN's, and its barriers within 9%. In AgI, CuI and CuBr its energies were 25 to 290% higher, and its barriers up to 41%. In nine fluorites its energies lay within 3%, but for the Pbca wall's, which were about 10 mJ/m² (35 to 71%) lower, and its barriers were up to 54% higher. In longer cells GaN's values moved by under 1%, and the energy and barrier of PbTiO₃'s 90° wall by 1.5 and 11%.", "series": ["The 180° wall on (10-10), the zigzag inversion boundary IDB*, in bulk ZnO that is strained across its polar axis, changing the biaxial strain"], "lab_check": "No measured barrier or binding energy was found, nor any directly measured wall energy, so those are unchecked. The main method met five of six marks on walls' structure and gap, which were set beforehand. At GaN's (10-10) wall one domain's Ga layers lie 7.5 pm along c from the other's N layers, against a measured 8 ± 1 (7% less), and the wall expands by 4.7 pm, against 0 ± 4, which is the miss (1.7% of the planes' spacing; Labat et al., doi:10.1021/acsnano.5b03857). That plane is lower than (11-20), as is seen. The gap there is unchanged within 0.4%, where luminescence suggests a fall of 0.55% (arXiv:1607.04036). That met its mark only barely, so small changes of a gap shouldn't be trusted. In GaN with 31% Sc, the steps between facing columns are 2% larger for the metals, and 15% smaller for N, than those imaged in a film that its authors modelled at that share (arXiv:2312.08645).", "wall_energy_mJ_per_m2": {"r²SCAN+rVV10": 238.0, "r²SCAN": 213.8, "PBEsol": 205.3, "LDA": 239.1, "HSE06": 182.8}, "barrier_to_one_step_mJ_per_m2": {"r²SCAN+rVV10": 410.4, "r²SCAN": 396.5, "PBEsol": 390.7, "LDA": 436.2, "HSE06": 389.3}, "agreement": "The methods agree on the sign of the wall's energy, and span 24% of the largest value. The methods agree on the sign of the barrier, and span 11% of the largest value.", "frame": "The wall lies in the xy plane, with the domain A above it and B below, and a step moves it upwards, so that B grows. From the non-polar parent, A's cations are shifted against its anions towards +x, and B's towards −x, and at a 90° wall both towards +z as well. A row is a line of atoms along x.", "in_r²SCAN+rVV10": {"single_domain": {"lattice_Å": {"a": 3.097, "c": 5.405}, "tensile_stress_GPa": {"a": -9.2, "c": 0.0}, "change_of_polarisation_as_the_wall_passes_by_Berry_phases_µC_per_cm2": 207.7}, "expansion_across_the_wall_pm": 8, "offset_of_A's_cation_lattice_from_B's_along_x_and_y_pm": [82, 0], "rows_across_the_wall": {"columns": "element, height above the wall (Å), shift along x (Å) from the middle of its three anions in the basal plane and the two along c", "rows": ["Zn -4.5 -0.763", "Zn -3.6 -0.771", "Zn -1.8 -0.755", "Zn -0.9 -0.582", "Zn 0.9 0.582", "Zn 1.8 0.755", "Zn 3.6 0.771", "Zn 4.5 0.762", "Zn 6.3 0.763"]}, "bonds_and_charges": {"about": "An ion's neighbours are the counter-ions within 1.27 times the mean of its three shortest bonds.", "in_a_domain": {"Zn": {"ions_by_number_of_neighbours": {"4": 2}, "shortest_mean_longest_bond_Å": [1.94, 1.943, 1.944], "least_and_most_Bader_charge": [1.29, 1.29]}, "O": {"least_and_most_Bader_charge": [-1.29, -1.29]}}, "within_2.9_Å_of_the_wall": {"Zn": {"ions_by_number_of_neighbours": {"4": 4}, "shortest_mean_longest_bond_Å": [1.919, 1.936, 1.991], "least_and_most_Bader_charge": [1.29, 1.3]}, "O": {"least_and_most_Bader_charge": [-1.3, -1.29]}}, "the_same_at_the_top_of_the_step": {"Zn": {"ions_by_number_of_neighbours": {"3": 1, "4": 4}, "shortest_mean_longest_bond_Å": [1.88, 1.929, 2.072], "least_and_most_Bader_charge": [1.27, 1.3]}, "O": {"least_and_most_Bader_charge": [-1.31, -1.28]}}}, "step": {"wall's_area_in_the_cell_Å2": 16.7, "images'_energies_meV": [0, 29, 209, 371, 429, 393, 428, 142, 0], "share_of_the_step's_dipole_by_formal_charges": [0.0, 0.04, 0.14, 0.24, 0.34, 0.56, 0.66, 0.9, 1.0], "furthest_move": "Zn, by 0.77 Å", "order": "The cell's 2 moving rows go one after another.", "field_that_would_tilt_every_image_below_the_start_to_first_order_MV_per_cm": 27.0}}, "in_r²SCAN": {"lattice_Å": {"a": 3.106, "c": 5.415}, "tensile_stress_GPa": {"a": -9.4, "c": 0.0}, "change_of_polarisation_as_the_wall_passes_by_Berry_phases_µC_per_cm2": 205.4}, "in_PBEsol": {"lattice_Å": {"a": 3.1, "c": 5.416}, "tensile_stress_GPa": {"a": -9.0, "c": 0.0}, "change_of_polarisation_as_the_wall_passes_by_Berry_phases_µC_per_cm2": 207.0}, "band_edges": {"about": "On the k-mesh, with the potentials lined up in the middles of the domains.", "r²SCAN+rVV10": {"gap_of_a_single_domain_eV": 1.148, "gap_of_the_cell_with_walls_eV": 1.127, "shifts_of_its_valence_and_conduction_edges_eV": [0.07, 0.05]}, "HSE06": {"gap_of_a_single_domain_eV": 2.478, "gap_of_the_cell_with_walls_eV": 2.48, "shifts_of_its_valence_and_conduction_edges_eV": [0.06, 0.06]}}, "structure_in_r²SCAN+rVV10": {"about": "The atoms within 5.5 Å of the plane where the domains were joined, in Å.", "cell": [[5.405, 0.0, 0.0], [0.0, 3.097, 0.0], [0.001, 1.549, 24.296]], "atoms": ["Zn -0.500 1.548 -4.498", "O 2.966 1.549 -4.500", "Zn 2.197 0.000 -3.617", "O 0.263 0.000 -3.611", "Zn -0.489 0.000 -1.809", "O 2.980 0.000 -1.827", "Zn 2.247 1.549 -0.963", "O 0.256 1.549 -0.953", "Zn 0.279 1.549 0.979", "O 2.270 1.549 0.968", "Zn 3.015 3.097 1.824", "O -0.454 3.097 1.843", "Zn 0.329 3.097 3.633", "O 2.263 3.097 3.627", "Zn 3.025 1.549 4.515", "O -0.440 1.549 4.516"]}, "run_times": ["r²SCAN+rVV10 relaxation of the unit cell in our DFT code, with starts or steps proposed by the learned potential PET-MAD, and its Berry phases, 2 runs (4 atoms): 22 to 25 s each on 8 vCPUs (AMD EPYC).", "r²SCAN+rVV10 relaxations and elastic bands of a clean wall in our DFT code, with starts or steps proposed by the learned potential PET-MAD (36 atoms): 311 s on 8 vCPUs (AMD EPYC).", "r²SCAN+rVV10 single points in our DFT code, with a search for lower electronic states (36 atoms): 42 s on 8 vCPUs (AMD EPYC).", "LDA relaxation of the unit cell in our DFT code, with starts or steps proposed by the learned potential PET-MAD, and its Berry phases, 2 runs (4 atoms): 22 to 58 s each on 8 vCPUs (AMD EPYC).", "LDA single points in our DFT code, with a search for lower electronic states (36 atoms): 33 s on 8 vCPUs (AMD EPYC).", "HSE06 relaxation of the unit cell in our DFT code, with starts or steps proposed by the learned potential PET-MAD, 2 runs (4 atoms): 25 to 40 s each on 8 vCPUs (AMD EPYC).", "HSE06 single points in our DFT code, with a search for lower electronic states (36 atoms): 21 s on one H200.", "r²SCAN relaxation of the unit cell in our DFT code, with starts or steps proposed by the learned potential PET-MAD, and its Berry phases, 2 runs (4 atoms): 23 to 30 s each on 8 vCPUs (AMD EPYC).", "r²SCAN relaxations and elastic bands of a clean wall in our DFT code, with starts or steps proposed by the learned potential PET-MAD (36 atoms): 469 s on 8 vCPUs (AMD EPYC).", "r²SCAN single points in our DFT code, with a search for lower electronic states (36 atoms): 30 s on 8 vCPUs (AMD EPYC).", "PBEsol relaxation of the unit cell in our DFT code, with starts or steps proposed by the learned potential PET-MAD, and its Berry phases, 2 runs (4 atoms): 19 to 29 s each on 8 vCPUs (AMD EPYC).", "PBEsol relaxations and elastic bands of a clean wall in our DFT code, with starts or steps proposed by the learned potential PET-MAD (36 atoms): 231 s on 8 vCPUs (AMD EPYC).", "PBEsol single points in our DFT code, with a search for lower electronic states (36 atoms): 27 s on 8 vCPUs (AMD EPYC)."]}